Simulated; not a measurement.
{"formula": "Mg2B25", "space_group": "P-4n2", "property": "vacancy", "of": {"defect": "B vacancy", "site": ["B", "2b", 0, 0, 0.5], "charge": 0}, "method": {"name": "r²SCAN supercell, relaxed in a fixed cell", "program": "dft", "known_error": "In 25 pure metals the vacancy's energy was 0.3 eV from the measured one on average and up to 1.1 eV off; no alloy or metallic compound was checked, and of magnetic compounds only two oxides, whose O vacancies were 0.3 and 0.9 eV too high."}, "notes": ["It is in a ferromagnetic supercell of 108 atoms that repeats every 10.1 Å.", "In the compound the chemical potential of B is at most its element's, and wherever it is lower, the vacancy costs less by as much.", "An element's sites are numbered in the order in which the structure lists them."], "caution": "The crystal's structure or ground state is in some doubt; see the notes after the results.", "structure": {"cell": {"a": 9.063, "c": 5.051}, "sites": [["Mg", "2a", 0, 0, 0], ["Mg", "2c", 0, 0.5, 0.25], ["B", "2b", 0, 0, 0.5], ["B", "8i", 0.0773, 0.2407, 0.9149], ["B", "8i", 0.0807, 0.3264, 0.5983], ["B", "8i", 0.0921, 0.7694, 0.0878], ["B", "8i", 0.0997, 0.6921, 0.4154], ["B", "8i", 0.1211, 0.1343, 0.619], ["B", "8i", 0.2371, 0.2527, 0.4156]], "relaxed_in": "r²SCAN", "starting_structure": "a guess, made by putting other elements into another crystal's structure, and relaxing or resizing it with learned potentials"}, "values": {"formation_energy_with_its_atom_put_in_its_element_eV": 2.5, "the_same_with_no_atom_moved_eV": 3.38, "element_as": "α-rhombohedral B (space group R-3m)", "change_of_net_moment_muB": -2.8}, "ground_state": {"method": "r²SCAN", "program": "dft", "energy_above_hull_meV_per_atom": 0, "magnetic_order": "ferromagnetic", "kind_of_order_is_decided_in_this_method": false}, "notes_on_the_results": {"notes": ["Of the sites that DFT relaxed, the cheapest is B1.", "Relaxing moves the nearest atoms: 4 B by 0.08 Å outwards.", "A learned potential (PET-OMat) gave DFT its first guesses, and found no other low minimum by pushing the atoms around this vacancy. Also relaxed: B5, 0.57 eV higher (its largest move is Mg's 0.45 Å); B3 from the undistorted crystal, 0.86 eV higher (its largest move is Mg's 1.78 Å and its shortest new contact is B–Mg at 2.25 Å); B6, 0.89 eV higher (its largest move is B's 0.28 Å); B3 from its first guess, 0.90 eV higher; B3 from a pushed guess, 1.30 eV higher. That comparison is only on the relaxation's coarser k-points. Further sites were relaxed only with that potential, which puts B4, B7 and B2 higher, though it can misrank them.", "The remaining notes are on the crystal's structure and ground state.", "The magnetic order is undecided, since a rougher run with opposed spins, which are slight within the atomic spheres, ended near or below parallel spins and wasn't followed up. DFT often gives a metal weak moments that the real one lacks, so this one's may not be real."]}, "run_times": {"this_property": ["The learned potential PET-OMat, relaxations of a supercell with a vacancy (107 atoms, 7 defect positions): 2.1 min on 16 vCPUs (Intel Xeon).", "r²SCAN relaxation in a fixed cell, 8 runs (3×3×3 k-mesh, spin-polarised): from 34 s (107 atoms, 6 steps) to 4.4 min (107 atoms, 14 steps) on 16 vCPUs (AMD EPYC), summing to 20 min.", "r²SCAN single point, 7 runs (spin-polarised): from 18 s (54 atoms, 54 k-points) to 2.4 min (107 atoms, 192 k-points) on 16 vCPUs (AMD EPYC), summing to 9.3 min.", "Together these used 8.4 vCPU-hours.", "Its runs, timed or not, include those on the perfect crystal, but not any shared ones behind its element's energy."]}}